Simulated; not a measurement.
{"formula": "Ba2BiRuO6", "space_group": "P6_3/mmc", "property": "electric field gradients and quadrupole couplings", "method": {"name": "r²SCAN", "program": "dft", "known_error": "In our tests on 74 crystals, none a known magnet or with a U, 83 quadrupole couplings lay typically 10% from the measured ones, but small ones can be far off, and in four salts with nearly degenerate d orbitals Fe's Mössbauer splittings were mostly 1.6 to 3 times too large."}, "notes": ["The gradients are for atoms at rest. Vzz is the tensor's principal value of largest size. A coupling is the size of eQVzz/h, for the isotope's tabulated quadrupole moment Q (Stone, IAEA, INDC(NDS)-0833, 2021, and for Bi arXiv:2503.19488). A site's number counts its element's sites in the structure's order. The gradients are calculated with harder PAW data than usual, which can change the gradients at elements other than Bi by about a tenth.", "Spin–orbit coupling is left out, which can move the gradients at and beside Bi. In our tests it moved some heavy elements' by next to nothing, and Bi's in Bi₂Se₃ by over half.", "The gradients are those of the magnetic state, whose order, uneven filling of the orbitals or slight distortion can give a site a gradient or an asymmetry that the structure's symmetry forbids. Where it makes a site's atoms differ, the largest is given. An NQR line leaves out the hyperfine field of that order, which would split it.", "The remaining notes are on the crystal's structure and ground state.", "A real form can lie above another if it is made at high pressure or temperature. DFT can also misrank two forms, as r²SCAN puts rutile above anatase, and hcp Co above bcc.", "The magnetic orders were compared without spin–orbit coupling, which is strong on Ru, and can change which is lowest.", "r²SCAN can choose the wrong magnetic order, or give one to a crystal that really has none."], "caution": "The crystal's structure or ground state is in some doubt; see the notes after the results.", "values": {"sites": {"Ba1": {"Vzz_1e21_V_per_m2": 4.2, "asymmetry": 0.01, "isotope": "137Ba", "quadrupole_coupling_size_MHz": 24.0, "highest_NQR_line_MHz": 12.0}, "Ba2": {"Vzz_1e21_V_per_m2": 2.29, "asymmetry": 0.08, "isotope": "137Ba", "quadrupole_coupling_size_MHz": 13.1, "highest_NQR_line_MHz": 6.55}, "Ba3": {"Vzz_1e21_V_per_m2": 1.57, "asymmetry": 0.08, "isotope": "137Ba", "quadrupole_coupling_size_MHz": 8.98, "highest_NQR_line_MHz": 4.5}, "Bi": {"Vzz_1e21_V_per_m2": -16.2, "asymmetry": 0.0, "Vzz_axis": "along c", "isotope": "209Bi", "quadrupole_coupling_size_MHz": 166, "highest_NQR_line_MHz": 27.6}, "Ru": {"Vzz_1e21_V_per_m2": 0.72, "asymmetry": 0.12, "isotope": "101Ru", "quadrupole_coupling_size_MHz": 8.05, "highest_NQR_line_MHz": 2.41}, "O1": {"Vzz_1e21_V_per_m2": 6.95, "asymmetry": 0.11, "isotope": "17O", "quadrupole_coupling_size_MHz": 4.3, "highest_NQR_line_MHz": 1.29}, "O2": {"Vzz_1e21_V_per_m2": -5.22, "asymmetry": 0.35, "isotope": "17O", "quadrupole_coupling_size_MHz": 3.23, "highest_NQR_line_MHz": 0.948}, "O3": {"Vzz_1e21_V_per_m2": 7.01, "asymmetry": 0.07, "isotope": "17O", "quadrupole_coupling_size_MHz": 4.34, "highest_NQR_line_MHz": 1.3}}}, "structure": {"cell": {"a": 6.074, "c": 20.141}, "sites": [["Ba", "2a", 0, 0, 0], ["Ba", "2c", "1/3", "2/3", 0.25], ["Ba", "4f", "1/3", "2/3", 0.643], ["Bi", "4f", "1/3", "2/3", 0.0613], ["Ru", "4e", 0, 0, 0.1859], ["O", "6g", 0.5, 0, 0], ["O", "6h", 0.8468, 0.6936, 0.25], ["O", "12k", 0.1506, 0.3012, 0.1354]], "relaxed_in": "r²SCAN", "starting_structure": "a calculated one from the Materials Project"}, "ground_state": {"method": "r²SCAN", "program": "dft", "energy_above_hull_meV_per_atom": 26, "magnetic_order": "antiferromagnetic"}, "notes_on_the_results": {"notes": ["By Löwdin's projections, Bi's p orbital along the axis of Vzz holds 0.58 electrons, and the two across it 0.54 each on average. These counts move charge from anions to cations, so they compare only between sites with like neighbours, and to about 0.03 electron. In our tests an imbalance of under 0.2 electron followed the gradient poorly.", "The remaining notes are on the crystal's structure and ground state.", "The crystal lies 26 meV per atom above another structure of this formula, one from our own calculations in space group R-3.", "The ground state's band edges weren't searched for again with spin–orbit coupling, so its gap with that may be too wide.", "Without a U, the gap in r²SCAN of a compound with moments on an open d shell can be several times too narrow."]}, "run_times": {"this_property": ["r²SCAN single point with electric field gradients (80 atoms, 36 k-points, spin-polarised, 800 eV cutoff): 4.2 min on 32 vCPUs (Intel Xeon).", "r²SCAN single point (80 atoms, 36 k-points, spin-polarised): 7.8 min on 16 vCPUs (Intel Xeon).", "Together these used 4.4 vCPU-hours."]}}